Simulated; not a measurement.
{"formula": "AsS", "space_group": "Pbcn", "property": "point defect", "of": {"defect": "S vacancy", "site": ["S", "8d", 0.1124, 0.3903, 0.5431]}, "method": {"name": "r²SCAN+rVV10 supercell at one k-point, searched from several starting structures in PBEsol, corrected for its size, and set against HSE06's band edges", "program": "VASP 6.6.1, with our DFT code for the band edges and the permittivity, and pydefect 0.10.1 for the correction", "known_error": "Seven anion vacancies' levels were 0.6 eV from measured ones on average; formation energies were 0.5 eV off for Schottky and Frenkel pairs, nearly all in halides, and a like calculation of neutral oxygen vacancies was 0.8 eV off."}, "notes": ["Charges from +2 to −2 were calculated, in a supercell of 128 atoms whose images lie 12.8 Å apart. There, at one mean-value k-point, away from Γ, VASP relaxed 17 defect structures with PBEsol, and then, with r²SCAN+rVV10, the best at each charge that the defect held. A relaxation stops, often at its first step in the second functional, once it is predicted to gain under 4 meV more in the first or 8 meV in the second, and that gain is counted. One that runs out of steps may have up to 50 meV left. The size correction (after Kumagai and Oba) uses a static permittivity of 8.9 to 16.7 by axis. Of three sites it is on the one that is lowest at a charge of 0, by 0.21 and 0.24 eV in PBEsol. Its other charges were started only there, and on another site its levels may differ. Of the four sites that S has, only three were calculated."], "caution": "The crystal's structure or ground state is in some doubt; see the notes after the results.", "values": {"host_band_gap_eV": 1.21, "stable_charges": [0], "transition_levels": [], "formation_energy_with_fermi_level_at_valence_band_top_eV": {"0": 0.52, "-2": 3.26}, "formation_energy_with_fermi_level_in_mid_gap_eV": 0.52, "growth_for_these_energies": {"favours_the_defect": "most", "chemical_potentials_from_elements_at_0_K_eV": {"S": -0.3}, "in_equilibrium_with": ["the phases into which the crystal would decompose, in its place", "elemental As", "solid As₈S₉ from the Materials Project"]}}, "structure": {"cell": {"a": 7.481, "b": 10.343, "c": 18.463}, "sites": [["As", "8d", 0.1215, 0.1419, 0.202], ["As", "8d", 0.1283, 0.3723, 0.7936], ["As", "8d", 0.13, 0.0904, 0.9069], ["As", "8d", 0.1363, 0.393, 0.0338], ["S", "8d", 0.1124, 0.3903, 0.5431], ["S", "8d", 0.1161, 0.0672, 0.666], ["S", "8d", 0.1339, 0.1153, 0.4487], ["S", "8d", 0.1354, 0.4175, 0.3257]], "relaxed_in": "r²SCAN+rVV10", "starting_structure": "a calculated one from the Open Quantum Materials Database"}, "ground_state": {"method": "r²SCAN+rVV10", "program": "our DFT code", "energy_above_hull_meV_per_atom": 24, "magnetic_order": "none"}, "notes_on_the_results": {"notes": ["Aligned by the mean electrostatic potential, HSE06's valence-band top lies 0.18 eV below r²SCAN+rVV10's, and its conduction-band bottom 0.29 eV above r²SCAN+rVV10's, whose gap is 0.74 eV with the supercell's settings. Unless it is said below, a deep level stays put while those edges move, so its depth changes by that edge's shift.", "The defect is neutral at every Fermi level, with no level in the gap. No negative state was found to be stable in the gap (though the crossing (0/−2) lies only 0.16 eV inside the conduction band).", "At a charge of 0, its 2 nearest As (at first 2.25 to 2.34 Å away) move about 0.2 Å inwards, and two As have formed a bond of 2.59 Å.", "At a charge of −2 it or the atoms near it can rearrange, but the best such structure that was found misses being stable by 0.33 eV where it comes nearest: its 2 nearest As (at first 2.25 to 2.34 Å away) move about 0.1 Å inwards, and 7 atoms have between them formed 2 As–As bonds of 2.55 to 2.69 Å and 2 As–S bonds of 2.58 to 2.66 Å.", "These energies put the crystal 13 meV per atom above its competing phases of other formulas, which is within the functional's error, so it is taken as level with them, which narrows the chemical potentials' range or fixes them.", "The remaining notes are on the crystal's structure and ground state.", "The crystal lies 24 meV per atom above another structure of this formula, a measured one (COD 4102905) in space group P2_1/c, made of separate As₄S₄ molecules.", "At its size, the gap in r²SCAN+rVV10 is typically 20 to 40% too narrow, by our tests, and can be under half the real one."]}, "run_times": {"this_property": ["Our DFT code, r²SCAN single point, 2 runs (64 atoms): 16 s (8 k-points) and 33 s (30 k-points) on 16 vCPUs (AMD EPYC).", "Our DFT code, r²SCAN single point with band energies, 5 runs (64 atoms): from 25 s (24 k-points, bands at 4 k-points) to 57 s (24 k-points, bands at 36 k-points) on 16 vCPUs (AMD EPYC), summing to 2.8 min.", "Our DFT code, HSE06 single point with band energies (64 atoms, 4 k-points, bands at 1 k-point): 9.2 min on 32 vCPUs (AMD EPYC).", "Our DFT code, r²SCAN DFPT Γ-point phonons, permittivity and Born charges with their ground state (64 atoms, 30 k-points, further k-points of its own for the field's response): 17 min on 16 vCPUs (AMD EPYC).", "pydefect, finite-size charge corrections, 12 runs: 2 to 3 s each on 4 vCPUs (AMD EPYC), summing to 27 s.", "Its runs, timed or not, include those on the perfect crystal, and any on an element, but not those behind its hull of competing phases."]}}